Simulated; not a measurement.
{"formula": "PbTe2", "space_group": "Pa-3", "property": "surface energy and band edges", "of": {"face": "(1 1 0)", "terminations": ["half a plane of Pb2Te2, with Te at 1.13 Å beneath it as cut", "half a plane of Pb2Te2, with Te at 1.12 Å beneath it as cut"]}, "method": {"name": "r²SCAN+rVV10 on a slab, with HSE06 for the band edges that are marked so", "program": "dft", "known_error": "In our tests on ten faces, ionisation energies were on average 0.4 eV off in HSE06 and 0.8 in r²SCAN, and up to 1.1 and 1.7 too low (MgO), and seven faces' affinities 0.3 and 0.4 eV off on average, and up to 0.9 and 1.2; the surface energy is untested."}, "notes": ["The band edges given are the crystal's own.", "The surface stress is rough: in our test on one face of a metal, it went from 0.8 to 1.9 N/m with the mesh and the thickness.", "The cut leaves half of one plane on each side, and a face that ends in a whole plane can have very different values.", "The cut breaks 9.6 Pb–Te (3.25 Å) and 2.4 Te–Te (2.76 Å) bonds per nm², for the two new faces together.", "The slab's two sides differ, so its energy and stress are their means, and any pair of numbers is in the order of the terminations.", "The slab is bare and stoichiometric. A learned potential (PET-OMat) chose its cut and starting positions, from which r²SCAN+rVV10 relaxed it, with its middle held. A reconstruction may have been missed.", "The remaining notes are on the crystal's structure and ground state.", "Without spin–orbit coupling, the gap in r²SCAN+rVV10 of a compound of Pb, Bi or Po can be far wider than the real one, as it is in PbTe and Bi₂Te₃.", "With spin–orbit coupling a gap in r²SCAN+rVV10 is usually too narrow, so it needn't be nearer the real one than the gap without."], "caution": "Some of these results are doubtful; see the notes after them.", "structure": {"cell": {"a": 7.683}, "sites": [["Pb", "4a", 0, 0, 0], ["Te", "8c", 0.3964, 0.3964, 0.3964]], "relaxed_in": "r²SCAN+rVV10", "starting_structure": "a calculated one from the Alexandria database", "slab": {"atoms": 36, "thickness_A": 16.3, "surface_cell": {"a": 7.68, "b": 10.87, "gamma": 90.0}}}, "values": {"mean_surface_energy_J_per_m2": 0.45, "ionisation_energy_eV": [4.1, 4.53], "electron_affinity_eV": [3.75, 4.18], "ionisation_energy_hse06_eV": [4.2, 4.61], "electron_affinity_hse06_eV": [3.55, 3.96], "work_function_eV": [4.43, 4.86], "mean_tensile_surface_stress_averaged_over_directions_N_per_m": 0.3, "outer_atoms_move_out_from_slab_middle_A": [{"Te": -1.92, "Pb": -0.44}, {"Pb": -0.58, "Te": -0.85}]}, "ground_state": {"method": "r²SCAN+rVV10", "program": "dft", "energy_above_hull_meV_per_atom": 69, "magnetic_order": "none"}, "notes_on_the_results": {"notes": ["Relaxing forms new Te–Te bonds of 2.78 Å in place of severed ones.", "It moves Te atoms by up to 2.8 Å, so the values are of a face that has rearranged, and may no longer end as it was cut.", "The slab has no gap, because its faces have states of their own or charge passes between them. Moments or a larger reconstruction could open a gap and lower the energy.", "In the slab's middle the Fermi level lies 0.3 eV under the crystal's gap. In a thick crystal, charge would pass between the face and the inside and bend the bands, so the ionisation energy and the affinity may be too low by about as much.", "HSE06 was run on a mesh that is coarse for a slab with no gap, so its band edges are less sure.", "The values leave out spin–orbit coupling, which takes the crystal's gap from 0.35 to 0.00 eV, and can move both band edges. If it inverts the bands, the real face may have states that cross the gap.", "Another cut of this face gives 0.37 J/m², as the mean of its two sides.", "Another cut of this face, which the learned potential puts about as low or lower, wasn't calculated to the end or failed a check.", "The remaining notes are on the crystal's structure and ground state.", "Another structure of this formula, one built by analogy with a form of PbSe₂, in space group I4/mcm, lies 19 meV per atom below the crystal.", "Spin–orbit coupling takes the ground state's density of states at the Fermi level from 0.00 to 0.04 per eV per atom."]}, "run_times": {"this_property": ["The learned potential PET-OMat, first guess at the structure, which DFT may not use (12 atoms): 9 s on 4 vCPUs (AMD EPYC).", "The learned potential PET-OMat, screening and relaxations of candidate slabs, 3 runs (at most 128 atoms): from 1.8 min (1 face) to 7.1 min (9 faces) on 16 vCPUs (AMD EPYC), summing to 13 min.", "r²SCAN+rVV10 relaxation in a fixed cell, 11 runs (cell with vacuum): from 21 s (24 atoms, 9 k-points, 5 steps) to 4.0 min (36 atoms, 20 k-points, 10 steps) on 16 vCPUs (AMD EPYC), summing to 18 min.", "r²SCAN+rVV10 single point, 21 runs: from 15 s (24 atoms, 6 k-points, cell with vacuum) to 1.8 min (36 atoms, 40 k-points, cell with vacuum) on 16 vCPUs (AMD EPYC), summing to 15 min.", "r²SCAN+rVV10 single point, 4 runs: from 16 s (12 atoms, 80 k-points) to 28 s (24 atoms, 9 k-points, cell with vacuum) on 4 vCPUs (AMD EPYC), summing to 91 s.", "r²SCAN+rVV10 single point with band energies, 4 runs (cell with vacuum): from 65 s (36 atoms, 12 k-points, bands at 14 k-points) to 2.7 min (60 atoms, 9 k-points, bands at 14 k-points) on 16 vCPUs (AMD EPYC), summing to 6.6 min.", "r²SCAN+rVV10 single point with band energies, 2 runs (12 atoms, bands at 1 k-point): 10 s (32 k-points) and 10 s (54 k-points) on 4 vCPUs (AMD EPYC).", "HSE06 single point with band energies (12 atoms, 32 k-points, bands at 2 k-points): 30 s on 16 vCPUs (AMD EPYC).", "HSE06 single point, 4 runs (cell with vacuum): from 1.7 min (24 atoms, 9 k-points) to 2.1 min (24 atoms, 6 k-points) on 16 vCPUs (AMD EPYC), summing to 7.6 min.", "Together these used 17 vCPU-hours.", "These runs were for 6 cuts of its faces together."]}}